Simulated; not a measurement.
{"formula": "CuHg2AlTe4", "space_group": "Pmn2_1", "property": "Seebeck coefficient against doping and temperature", "of": {"carriers": "holes"}, "method": {"name": "Boltzmann equation at a constant relaxation time, on r²SCAN's bands with spin–orbit coupling and without rVV10", "program": "The DFT code and BoltzTraP2 26.3.1", "known_error": "In our tests on 18 doped crystals with gaps under 1 eV in r²SCAN, it missed 76 measured coefficients by 24 μV/K in the median, and nine in ten by under 100. Our checks add no k-points between the lines that a note describes, so a value can occasionally be off by several times what they show, above all where many bands cross near an edge, as in a supercell."}, "notes": ["The undoped values hang on the gap, and the coefficient above all on the assumption that electrons and holes have the same relaxation time. At 300 K they hold only for a perfect crystal, since a real one's defects can outnumber so few carriers.", "Each mass is that of one parabolic band with as many holes and the same conductivity or Seebeck coefficient. Those are of the holes alone, and count the undoped crystal's own among them.", "The values without an axis are for grains of all orientations side by side.", "While one sign of carrier conducts, the coefficient depends on how the relaxation time changes with energy, and not on its length. The second set of values has scattering in proportion to the density of states, which in doped crystals missed measurements by more, nearly always falling short, and sometimes had the wrong sign.", "The highest power factor is sought among the dopings of 10¹⁷ to 10²¹ per cm³ that give the coefficient the carriers' own sign, and leave the Fermi level within 0.5 eV of the gap.", "Doping only moves the Fermi level in the static crystal's bands, which is crude at 10²¹ per cm³. Phonon drag and polarons are left out, and whether the crystal can be so doped or so heated isn't calculated.", "The remaining notes are on the crystal's structure and ground state.", "The ground state's two gaps alone don't show whether spin–orbit coupling has inverted the bands.", "r²SCAN+rVV10 puts Cu's and Ag's filled d levels too high, so such a compound's gap is typically 0.6 to 1.1 eV too narrow, and can close.", "With spin–orbit coupling a gap in r²SCAN+rVV10 is usually too narrow, unless the bands are inverted, so it needn't be nearer the real one than the gap without."], "caution": "Some of these results are doubtful; see the notes after them.", "structure": {"cell": {"a": 8.758, "b": 7.67, "c": 7.291}, "sites": [["Cu", "2a", 0, 0.1577, 0], ["Hg", "4b", 0.2475, 0.3282, 0.4918], ["Al", "2a", 0, 0.8324, 0.4999], ["Te", "2a", 0, 0.1446, 0.6475], ["Te", "2a", 0, 0.8524, 0.1398], ["Te", "4b", 0.244, 0.3191, 0.1053]], "relaxed_in": "r²SCAN+rVV10", "starting_structure": "a calculated one from the Alexandria database"}, "values": {"net_doping_per_cm3": [1e+18, 1e+19, 1e+20, 1e+21], "seebeck_coefficient_microvolt_per_K": {"300 K": [null, null, 107, 28], "600 K": [291, 343, 179, 56], "900 K": [-136, 298, 229, 84]}, "seebeck_coefficient_with_scattering_by_density_of_states_microvolt_per_K": {"300 K": [null, null, 53, 3], "600 K": [-344, null, null, 11], "900 K": [-219, -240, null, 23]}, "seebeck_coefficient_by_axis_microvolt_per_K": {"a": {"300 K": [null, null, 92, 27], "600 K": [null, 320, 165, 54], "900 K": [-113, 300, 218, 80]}, "b": {"300 K": [390, 220, 107, 28], "600 K": [304, 345, 179, 56], "900 K": [-135, 302, 228, 82]}, "c": {"300 K": [459, 276, 124, 29], "600 K": [241, 375, 194, 59], "900 K": [-158, 292, 240, 89]}}, "conductivity_over_relaxation_time_1e18_per_ohm_m_s": {"300 K": [null, 0.5, 3.7, 30], "600 K": [0.055, 0.4, 3.6, 28], "900 K": [0.33, 0.42, 3.4, 27]}, "conductivity_over_relaxation_time_by_axis_1e18_per_ohm_m_s": {"a": {"300 K": [null, null, 4.0, 30], "600 K": [null, 0.48, 3.8, 28], "900 K": [0.32, 0.45, 3.5, 26]}, "b": {"300 K": [0.056, 0.48, 3.7, 29], "600 K": [0.054, 0.39, 3.6, 28], "900 K": [0.32, 0.41, 3.4, 26]}, "c": {"300 K": [0.03, 0.3, 3.4, 30], "600 K": [0.049, 0.33, 3.4, 29], "900 K": [0.36, 0.39, 3.3, 27]}}, "undoped_seebeck_coefficient_microvolt_per_K": {"300 K": -486, "600 K": -262, "900 K": -192}, "undoped_seebeck_coefficient_with_scattering_by_density_of_states_microvolt_per_K": {"300 K": -606, "600 K": -294, "900 K": -196}, "undoped_seebeck_coefficient_by_axis_microvolt_per_K": {"a": {"300 K": null, "600 K": null, "900 K": -176}, "b": {"300 K": null, "600 K": -256, "900 K": -195}, "c": {"300 K": null, "600 K": -292, "900 K": -202}}, "undoped_conductivity_over_relaxation_time_1e18_per_ohm_m_s": {"300 K": null, "600 K": 0.075, "900 K": 0.41}, "undoped_conductivity_over_relaxation_time_by_axis_1e18_per_ohm_m_s": {"a": {"300 K": null, "600 K": null, "900 K": 0.38}, "b": {"300 K": null, "600 K": 0.07, "900 K": 0.39}, "c": {"300 K": null, "600 K": 0.083, "900 K": 0.45}}, "undoped_carriers_of_each_sign_per_cm3": {"300 K": 1600000000000000.0, "600 K": 1.9e+17, "900 K": 1.4e+18}, "fermi_level_below_the_valence_band_top_eV": {"300 K": [-0.05, 0.02, 0.12, 0.39], "600 K": [-0.18, -0.06, 0.09, 0.38], "900 K": [-0.28, -0.15, 0.04, 0.36]}, "conductivity_mass_in_electron_masses": {"300 K": [null, 0.57, 0.76, 0.95], "600 K": [0.69, 0.71, 0.78, 1.0], "900 K": [0.79, 0.8, 0.84, 1.1]}, "seebeck_mass_in_electron_masses": {"300 K": [null, null, 0.84, 0.94], "600 K": [0.71, 0.74, 0.86, 0.95], "900 K": [0.83, 0.84, 0.89, 0.97]}, "highest_power_factor_over_relaxation_time_1e10_W_per_m_K2_s": {"300 K": null, "600 K": 13, "900 K": 22}, "doping_at_that_power_factor_per_cm3": {"300 K": null, "600 K": 2e+20, "900 K": 4e+20}, "seebeck_coefficient_at_that_power_factor_microvolt_per_K": {"300 K": null, "600 K": 126, "900 K": 139}, "with_a_coefficient_of_at_least_100_microvolt_per_K": {"highest_power_factor_over_relaxation_time_1e10_W_per_m_K2_s": {"300 K": null}, "doping_at_that_power_factor_per_cm3": {"300 K": null}, "seebeck_coefficient_at_that_power_factor_microvolt_per_K": {"300 K": null}}, "gap_of_these_bands_eV": 0.36}, "ground_state": {"method": "r²SCAN+rVV10", "program": "dft", "energy_above_hull_meV_per_atom": 7, "magnetic_order": "none"}, "notes_on_the_results": {"notes": ["The undoped crystal's own electrons and holes change the coefficient by 10 μV/K or more up to 10¹⁸ per cm³ at 600 K and up to 10¹⁹ at 900 K, and the second set's often at heavier doping and lower temperature too. Those values, of which some even have their sign reversed, hang on the gap, and on giving electrons and holes the same relaxation time. r²SCAN usually makes a gap too narrow. HSE06 gives these bands a gap of 0.80 eV.", "The bands have a gap of 0.36 eV, against a gap of 0.54 eV without spin–orbit coupling.", "Within 0.3 eV of their top, the valence bands have maxima at Γ (one valley) and at Γ (one valley, 0.09 eV lower).", "The sums count the calculated bands' states within 1.2 eV of the band edges, with BoltzTraP2's limit on the Fermi function's argument (fd._FD_XMAX) set to 60. For the second set, our script finds the mean squared velocity at each energy in bins of 0.005 meV, on up to eight randomly shifted k-meshes.", "BoltzTraP2 interpolated the bands from 355 k-points that symmetry leaves distinct, and misses further points near the edges by about 1 meV. The crystal's lattice planes lie up to 8.8 Å apart, so each k-point near a band edge was put on a line of 12 across the zone, at right angles to those planes. As a check, the sums were repeated with lines of half as many, and with a Fourier series that is smoother from one line to the next, each time with other random shifts. That changes the given tables of Seebeck coefficients and conductivities by 5% or less, with a coefficient's size taken as at least 86 μV/K and at most 500. Any that it changes by over 5%, or doesn't give, is null, as is an axis's coefficient wherever its conductivity is. So is any mass or power factor that rests on one, or itself changes by over 10%, or whose best doping isn't settled."]}, "run_times": {"this_property": ["r²SCAN single point, 2 runs (16 atoms): 10 s (24 k-points) and 51 s (96 k-points) on 4 vCPUs.", "r²SCAN single point with band energies (16 atoms, 48 k-points, bands at 74 k-points): 19 s on 16 vCPUs (Intel Xeon 6975P-C).", "r²SCAN single point with band energies (16 atoms, 48 k-points, bands at 4 k-points): 52 s on 4 vCPUs (Intel Xeon Platinum 8488C).", "r²SCAN+SOC single point with band energies, 4 runs (16 atoms, 36 k-points): from 28 s (bands at 9 k-points) to 67 s (bands at 68 k-points) on 16 vCPUs (AMD EPYC), summing to 2.6 min.", "r²SCAN+SOC single point with band energies, 2 runs (16 atoms, 36 k-points): 7.0 min (bands at 137 k-points) and 9.8 min (bands at 136 k-points) on 16 vCPUs (Intel Xeon).", "BoltzTraP2, band interpolation and Boltzmann transport, 3 runs (16 atoms, 18 bands): from 22 s to 37 s (both of those: 355 irreducible k-points) on 4 vCPUs (AMD EPYC), summing to 92 s.", "BoltzTraP2, band interpolation and search for valleys (16 atoms, 18 bands, 88 irreducible k-points): 6 s on 4 vCPUs (AMD EPYC).", "Together these used 5.5 vCPU-hours."]}}